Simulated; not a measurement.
{"formula": "SrCo6O11", "space_group": "P6_3/mmc", "property": "band gap", "method": {"name": "HSE06, without phonons or spin–orbit coupling", "program": "dft", "known_error": "In our tests on 44 magnetic insulators of 3d metals, HSE06 missed the measured gap, mostly an edge of absorption, by 0.7 eV on average, and was usually too wide."}, "notes": ["Those differ slightly, which adds to the error of any difference between the runs, and can by itself fail a check.", "Whether the gap is direct is judged in the zone of the magnetic cell, which is twice as large as the crystal's primitive cell and folds its bands.", "The remaining notes are on the crystal's structure and ground state.", "r²SCAN+U can choose the wrong magnetic order, or give one to a crystal that really has none."], "structure": {"cell": {"a": 5.594, "c": 12.728}, "sites": [["Sr", "2c", "1/3", "2/3", 0.25], ["Co", "2d", "1/3", "2/3", 0.75], ["Co", "4e", 0, 0, 0.1498], ["Co", "6g", 0.5, 0, 0], ["O", "4f", "1/3", "2/3", 0.5781], ["O", "6h", 0.8574, 0.7148, 0.25], ["O", "12k", 0.176, 0.352, 0.0781]], "relaxed_in": "r²SCAN+U (U = 2.3 eV on Co)", "starting_structure": "a calculated one from the Materials Project"}, "values": {"band_gap_eV": 1.23, "gap_type": "indirect", "least_direct_gap_eV": 1.28, "sizes_of_the_largest_moments_within_atomic_spheres_μB": {"Co": 2.39}}, "ground_state": {"method": "r²SCAN+U", "program": "dft", "energy_above_hull_meV_per_atom": 40, "band_gap_eV": 0.87, "magnetic_order": "antiferromagnetic", "kind_of_order_is_decided_in_this_method": false}, "notes_on_the_results": {"notes": ["The remaining notes are on the crystal's structure and ground state.", "Another structure of this formula, one from the Materials Project in space group P6_3/mmc, which starts out like the crystal and relaxes to a lower minimum, lies 15 meV per atom below the crystal."]}, "run_times": {"this_property": ["HSE06 single point with band energies (72 atoms, 8 k-points, bands at 3 k-points, spin-polarised): 3.0 min on 32 vCPUs (AMD EPYC).", "PBEsol+U single point, 2 runs (72 atoms, 4 k-points, spin-polarised): 34 to 38 s each on 4 vCPUs (AMD EPYC).", "PBEsol+U search for the lowest filling of the orbitals (72 atoms, 4 k-points, spin-polarised, light settings): 6.0 min on 16 vCPUs (AMD EPYC).", "HSE06 single point with band energies (72 atoms, 8 k-points, bands at 3 k-points, spin-polarised): 16 min on 32 vCPUs (AMD EPYC).", "Together these used 12 vCPU-hours."]}}